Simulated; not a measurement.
{"layers_of": "PF3", "formula": "PF3", "series": "Only the coverage changes.", "face": "NiAl(110)", "about": "Part of a network of reactions for the thermal atomic layer deposition of NiAl on itself. The slab was cut from the crystal at rev-vdW-DF2's lattice (a = 2.881 Å), and is 6.2 Å thick, with its lowest 50% of atoms held and Al and Ni outermost. In rev-vdW-DF2 it had the lowest surface energy of 8 endings of 5 low-index faces that aren't polar, each in its smallest cell, at chemical potentials midway between those of the film's equilibria with its two neighbouring solids. In rev-vdW-DF2's tests of this slab with Cl, CO and an adatom, a finer k-mesh than the energies' moved an energy of adsorption by up to 0.02 eV (1.2%), a wider cell (where the site was the same) by 0.01 eV (1.1%), and more held layers by 0.04 eV (2.9%), where the percentages are of those energies' mean size.", "method": "Plane-wave PAW DFT in our DFT code. rev-vdW-DF2 made the structures and vibrations, from starts that learned potentials proposed, and r²SCAN+rVV10, optB88-vdW and RPBE are single points on those structures. optB88-vdW is close kin to rev-vdW-DF2, so their agreement shows little. RPBE has no dispersion, so it binds large fragments too weakly, to the slab and to each other. A star marks what is adsorbed. Energies are electronic, with no zero-point energy unless they say so. PET-MAD ran with D3 dispersion. The slab is Al32Ni32, with its lowest 32 atoms held, in a cell of 0.94 nm² by 22.5 Å, with a dipole correction. Its k-mesh is 2×2 shifted for structures and 3×3 for energies, which are extrapolated from a Gaussian smearing of 0.2 eV. Each energy had a search for lower electronic states. rev-vdW-DF2's also tested for a magnet, and the other methods have spin only where it found one. Each layer is the lowest that was found with every copy whole and touching the slab, and with no atom of the slab over about 1.8 Å from its site. It has to repeat with the cell, so an order that doesn't fit is missed. Copies may not come within bonding distance, of about 1.25 single bonds, except by metal, Si or B atoms, or as bare P. Nothing here tests a layer against breaking up, or against a compound of the film.", "known_errors": ["Against 9 binding energies of H, O and small molecules on Ru, Rh and Ir, derived from measurements, the mean absolute error was 0.33 eV (29% of the mean size) in rev-vdW-DF2, 0.49 (43%) in r²SCAN+rVV10, 0.33 (29%) in optB88-vdW and 0.29 (25%) in RPBE. In rev-vdW-DF2, all of them were too strong. RPBE's error is mostly that of NH₃ and two alkanes, which it binds too weakly or not at all. In rev-vdW-DF2, 7 differences between them of over 0.2 eV (0.61 on average) were 25% off, and 100% had the right sign. So rev-vdW-DF2 missed our pass mark (0.2 eV and 25%, with differences under 50% off and 85% right in sign). Trends between faces are barely tested. No measured case had a halogen, a precursor or a large ligand, or was on Mo or a compound.", "Against the 7 densest layers seen in vacuum on Ru and Rh, the mean absolute error was 0.10 of a layer (17% of the mean size) in rev-vdW-DF2, 0.14 (23%) in r²SCAN+rVV10, 0.10 (17%) in optB88-vdW and 0.08 (14%) in RPBE. Ours end where one more molecule binds by under 30 kT, partly at assumed temperatures, and Cl's and Br's were 56% and 31% too dense in rev-vdW-DF2, though slow sticking may limit the measured ones. Against 2 measured falls of binding with coverage on Ru, the mean absolute error was 0.18 eV (41% of the mean size) in rev-vdW-DF2, 0.15 (34%) in r²SCAN+rVV10, 0.18 (40%) in optB88-vdW and 0.07 (16%) in RPBE. So rev-vdW-DF2 met our pass mark (20% in the layers, and 0.2 eV and 50% in the falls). No measured case was of a large ligand, or on Mo or a compound.", "For 42 random fragments and faces, a search twice as long from another seed differed by 0.010 eV a copy on average over 216 counts (4% of their mean change with coverage), and 0.24 at worst, where no atom of the slab had moved by over 0.8 Å. Where one had, it was 0.037 eV a copy on average over 69 counts (11% of their mean change with coverage), and 0.23 at worst.", "In 54 random cases with no spin in the narrower cells, VASP's r²SCAN+rVV10 gave the changes in a copy's mean energy with coverage within 0.011 eV of this program's on average (2.4% of their mean size), and 0.05 eV at worst."], "search": "At each count the learned potential PET-MAD began 64 to 96 relaxations, of ordered and random arrangements and of changes to the lowest. Another learned potential also ranked the lowest, with short anneals. DFT relaxed up to 4 of each count, and a lower one may exist.", "reaction": "PF3(g) → PF3*", "how_to_read": "A further copy's energy is the mean for those added since the row before. Structures have z from the clean slab's highest atom. Only the last listed copy vibrates, with everything else still, and it needn't be a typical one.", "clean_face_in_rev-vdW-DF2": {"sides_Å": [[9.98, 0.0], [-3.33, 9.41]], "repeats_of_its_smallest_cell": 8, "work_function_eV": 4.89, "highest_atoms_Å": "Al 5.82 4.70 -2.10; Al 0.83 4.70 -2.10; Al 4.16 2.35 -2.10; Al 7.48 0.00 -2.10; Al 9.15 2.35 -2.10; Al 2.49 0.00 -2.10; Al 2.49 7.06 -2.10; Al 7.48 7.06 -2.10; Ni 4.99 7.06 -2.13; Ni 0.00 7.06 -2.13; Ni 3.33 4.70 -2.13; Ni 6.65 2.35 -2.13; Ni 8.32 4.70 -2.13; Ni 1.66 2.35 -2.13; Ni 4.99 0.00 -2.13; Ni 9.98 0.00 -2.13; Al 4.16 5.88 0.00; Al -0.83 5.88 0.00; Al 2.49 3.53 0.00; Al 5.82 1.18 0.00; Al 7.48 3.53 0.00; Al 0.83 1.18 0.00; Al 0.83 8.23 0.00; Al 5.82 8.23 0.00; Ni 6.65 5.88 -0.18; Ni 1.66 5.88 -0.18; Ni 4.99 3.53 -0.18; Ni 8.32 1.18 -0.18; Ni 0.00 3.53 -0.18; Ni 3.33 1.18 -0.18; Ni 3.33 8.23 -0.18; Ni -1.66 8.23 -0.18"}, "layers": [{"copies": 1, "per_nm²": 1.1, "each_further_copy_eV": {"rev-vdW-DF2": -1.03, "r²SCAN+rVV10": -1.39, "optB88-vdW": -1.01, "RPBE": -0.5, "range": "0.89 eV, 91% of their mean size (0.38 eV without RPBE)", "signs": "agree"}, "in_rev-vdW-DF2": {"copies_by_their_bonds": {"P to 1 Ni": 1}, "bonds_to_the_slab_Å": {"P–Ni": "2.08"}, "mean_bader_charge_e": -0.13, "work_function_eV": 5.04, "largest_move_of_a_slab_atom_Å": 0.26, "the_last_copy's_wavenumbers_cm-1": "16 42 46 178 182 183 342 343 483 794 795 807", "structure_Å": "F 7.37 6.98 2.99; P 6.63 5.85 2.16; F 7.23 4.61 2.95; F 5.25 5.91 2.95"}}, {"copies": 2, "per_nm²": 2.1, "each_further_copy_eV": {"rev-vdW-DF2": -1.05, "r²SCAN+rVV10": -1.42, "optB88-vdW": -1.04, "RPBE": -0.44, "range": "0.98 eV, 99% of their mean size (0.38 eV without RPBE)", "signs": "agree"}, "mean_of_all_copies_eV": {"rev-vdW-DF2": -1.04, "r²SCAN+rVV10": -1.4, "optB88-vdW": -1.03, "RPBE": -0.47}, "in_rev-vdW-DF2": {"copies_by_their_bonds": {"P to 1 Ni": 2}, "bonds_to_the_slab_Å": {"P–Ni": "2.08"}, "to_the_nearest_other_copy_Å": "3.16", "mean_bader_charge_e": -0.11, "work_function_eV": 5.13, "largest_move_of_a_slab_atom_Å": 0.26, "the_last_copy's_wavenumbers_cm-1": "32 44 53 178 181 184 343 344 482 791 799 813", "structure_Å": "F 7.51 6.84 3.00; P 6.64 5.83 2.17; F 7.10 4.51 2.93; F 5.28 6.03 2.96; F 9.18 2.13 3.00; P 8.30 1.12 2.17; F 8.75 -0.20 2.93; F 6.94 1.33 2.96"}}, {"copies": 3, "per_nm²": 3.2, "each_further_copy_eV": {"rev-vdW-DF2": -1.05, "r²SCAN+rVV10": -1.42, "optB88-vdW": -1.06, "RPBE": -0.43, "range": "0.99 eV, 100% of their mean size (0.37 eV without RPBE)", "signs": "agree"}, "mean_of_all_copies_eV": {"rev-vdW-DF2": -1.04, "r²SCAN+rVV10": -1.41, "optB88-vdW": -1.04, "RPBE": -0.46}, "in_rev-vdW-DF2": {"copies_by_their_bonds": {"P to 1 Ni": 3}, "bonds_to_the_slab_Å": {"P–Ni": "2.08"}, "to_the_nearest_other_copy_Å": "3.06", "mean_bader_charge_e": -0.1, "work_function_eV": 5.2, "largest_move_of_a_slab_atom_Å": 0.28, "the_last_copy's_wavenumbers_cm-1": "33 43 54 178 183 184 343 344 482 794 801 811", "structure_Å": "F 7.39 6.94 3.01; P 6.63 5.84 2.18; F 7.19 4.57 2.95; F 5.24 5.93 2.96; F 9.22 2.10 3.01; P 8.29 1.13 2.18; F 8.67 -0.20 2.94; F 6.94 1.42 2.96; F 2.26 7.03 3.01; P 1.64 5.84 2.18; F 0.25 5.77 2.95; F 2.34 4.66 2.96"}}, {"copies": 4, "per_nm²": 4.3, "each_further_copy_eV": {"rev-vdW-DF2": -1.04, "r²SCAN+rVV10": -1.42, "optB88-vdW": -1.07, "RPBE": -0.36, "range": "1.06 eV, 109% of their mean size (0.38 eV without RPBE)", "signs": "agree"}, "mean_of_all_copies_eV": {"rev-vdW-DF2": -1.04, "r²SCAN+rVV10": -1.41, "optB88-vdW": -1.05, "RPBE": -0.43}, "in_rev-vdW-DF2": {"copies_by_their_bonds": {"P to 1 Ni": 4}, "bonds_to_the_slab_Å": {"P–Ni": "2.08"}, "to_the_nearest_other_copy_Å": "3.00", "mean_bader_charge_e": -0.08, "work_function_eV": 5.24, "largest_move_of_a_slab_atom_Å": 0.3, "the_last_copy's_wavenumbers_cm-1": "39 43 66 177 182 186 344 345 483 796 800 818", "structure_Å": "F 6.90 1.19 2.97; P 8.29 1.13 2.20; F 9.04 2.23 3.03; F 8.87 -0.13 2.97; F 5.24 5.96 2.97; P 6.62 5.84 2.20; F 7.15 4.56 2.97; F 7.41 6.92 3.03; F 0.26 5.91 2.97; P 1.64 5.84 2.20; F 2.39 6.95 3.03; F 2.22 4.58 2.97; F 1.90 1.27 2.97; P 3.29 1.14 2.20; F 3.81 -0.14 2.97; F 4.08 2.22 3.03"}}, {"copies": 5, "per_nm²": 5.3, "each_further_copy_eV": {"rev-vdW-DF2": 0.12, "r²SCAN+rVV10": -0.43, "optB88-vdW": 0.08, "RPBE": 1.6, "range": "2.03 eV, 364% of their mean size (0.55 eV without RPBE)", "signs": "differ"}, "mean_of_all_copies_eV": {"rev-vdW-DF2": -0.81, "r²SCAN+rVV10": -1.21, "optB88-vdW": -0.82, "RPBE": -0.03}, "in_rev-vdW-DF2": {"copies_by_their_bonds": {"P to 1 Ni": 4, "P to 1 Al and 1 Ni": 1}, "bonds_to_the_slab_Å": {"P–Al": "2.97", "P–Ni": "2.08 to 2.10"}, "to_the_nearest_other_copy_Å": "2.54 to 2.62", "mean_bader_charge_e": -0.12, "work_function_eV": 5.24, "largest_move_of_a_slab_atom_Å": 0.45, "the_last_copy_is_bonded": "P to 1 Ni", "the_last_copy's_wavenumbers_cm-1": "93 119 132 168 180 183 355 367 487 777 783 836", "structure_Å": "F 1.69 0.18 2.72; P 3.09 0.63 2.13; F 3.90 -0.59 2.75; F 3.45 1.68 3.24; F 8.22 6.66 2.82; P 6.85 6.18 2.17; F 6.53 5.00 3.17; F 5.96 7.26 2.91; F 3.26 8.26 3.42; P 3.61 9.05 2.11; F 5.01 9.60 2.61; F 2.78 10.37 2.51; F 9.53 4.44 3.18; P 9.44 3.25 2.15; F 7.95 2.85 2.54; F 10.15 2.18 3.06; F 3.73 5.76 2.80; P 2.25 5.50 2.26; F 2.15 4.05 2.92; F 1.48 6.28 3.38"}}, {"copies": 6, "per_nm²": 6.4, "mean_of_all_copies_eV": {"rev-vdW-DF2": -0.45, "r²SCAN+rVV10": -0.84, "optB88-vdW": -0.48, "RPBE": 0.43}, "in_rev-vdW-DF2": {"copies_by_their_bonds": {"P to 1 Ni": 5, "P to 1 Al and 1 Ni": 1}, "bonds_to_the_slab_Å": {"P–Al": "2.98", "P–Ni": "2.07 to 2.27"}, "to_the_nearest_other_copy_Å": "2.35 to 2.47", "mean_bader_charge_e": -0.12, "work_function_eV": 5.34, "largest_move_of_a_slab_atom_Å": 0.95, "the_last_copy_is_bonded": "P to 1 Ni", "the_last_copy's_wavenumbers_cm-1": "65 90 134 183 193 219 331 378 492 730 807 813", "structure_Å": "F 3.88 7.73 3.19; P 3.04 8.47 2.09; F 1.60 8.09 2.64; F 3.05 9.91 2.80; F 9.09 7.08 3.03; P 8.11 8.03 2.23; F 6.75 7.51 2.87; F 8.20 9.23 3.25; F 8.92 0.36 3.18; P 8.87 1.54 2.12; F 8.19 2.58 3.09; F 10.35 2.04 2.39; F 3.95 0.41 4.01; P 3.51 1.55 3.01; F 2.32 2.07 3.91; F 4.54 2.62 3.53; F 6.16 3.46 2.05; P 6.30 5.05 2.01; F 7.32 5.10 3.22; F 5.00 5.37 2.84; F 2.41 3.94 2.30; P 1.48 5.23 2.10; F 1.95 5.86 3.47; F 0.13 4.63 2.67"}}], "denser_layers": "With 7 copies PET-MAD's relaxations left no such layer: a copy rose out of contact with the slab (20 starts); two copies came within bonding distance (10 starts); a copy broke up (2 starts). DFT didn't try that count. Beyond 5 in the cell further copies are unbound against PF3(g) in every method, so those rows are forced packings. A real layer may saturate well before that, or take up more by rebuilding the face further.", "whether_the_methods_agree_on_further_copies": {"margin_eV": 0.05, "on_each_member's_sign": {"agree": 4, "disagree": 1}, "on_each_pair's_order": {"agree": 4, "disagree": 1, "too_close_to_tell": 5}}, "doubts": ["Some of these results are doubtful; see the notes after them."], "notes_on_the_results": {"doubts": ["With 6 in the cell, atoms of the slab move by up to 0.9 Å, which the listed structures don't show. So those energies include a lifting of atoms or a rebuilding of the face, which wasn't searched for itself. They can lie several eV a cell above the lowest, so no further copy's energy is listed between such a row and the next."]}, "run_times": ["a search for a fragment's layers with the learned potential PET-MAD (96 atoms): 1,125 s on 16 vCPUs (AMD EPYC).", "anneals by molecular dynamics, and relaxations with a learned potential, and not DFT, 6 runs (68 to 88 atoms): 91 to 108 s each on one shared H100.", "relaxations with a learned potential, and not DFT, 6 runs (68 to 88 atoms): 1 to 3 s each on one shared H100.", "rev-vdW-DF2 relaxation of a slab in our DFT code, 24 runs (64 to 88 atoms): 23 to 88 s each on 16 vCPUs (AMD EPYC).", "rev-vdW-DF2 single point on a slab in our DFT code, with a search for lower electronic states, 8 runs (64 to 88 atoms): 11 to 226 s each on 16 vCPUs (AMD EPYC).", "r²SCAN+rVV10 single point on a slab in our DFT code, with a search for lower electronic states, 7 runs (64 to 88 atoms): 70 to 108 s each on 16 vCPUs (AMD EPYC).", "optB88-vdW single point on a slab in our DFT code, with a search for lower electronic states, 7 runs (64 to 88 atoms): 18 to 46 s each on 16 vCPUs (AMD EPYC).", "RPBE single point on a slab in our DFT code, with a search for lower electronic states, 7 runs (64 to 88 atoms): 17 to 35 s each on 16 vCPUs (AMD EPYC).", "rev-vdW-DF2 force constants of an adsorbate by finite differences in our DFT code, 6 runs (68 to 88 atoms): 176 to 256 s each on 16 vCPUs (AMD EPYC)."]}